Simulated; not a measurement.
{"property": "migration barrier of a dopant or an impurity", "host": "WSe2", "host_structure": "bulk 2H", "guest": "N", "defect": "interstitial N", "charge": 0, "unpaired_electrons": 1, "choice_of_charge": "A rough first look in r²SCAN tried the charges +3, +1, 0 and −1, and set aside +3, for which it had no lowest form that held its carriers. This one was taken as the lowest of the rest over part of the gap. It needn't be the stable one at a given Fermi level.", "definition": "The highest point of the lowest path that was found on which the guest can travel without end in at least one direction, counted from the defect's lowest form (a form is a relaxed local minimum), at a fixed charge and spin. As for diffusion in equilibrium, the path needn't pass through that form, though a guest that starts there has to get out of it first. The guest may take a host atom's site while that atom stays beside it (within 3.3 Å for the lowest form, unless the path has a lower one, and about 4.7 Å on the way, or 0.3 Å more in the larger cell). It leaves out the energy to form the defect, and any trapping at others.", "method": "Plane-wave PAW DFT in our DFT code, on the host's measured lattice (Schutte et al., 1987, doi:10.1016/0022-4596(87)90057-0), with the supercell fixed and all atoms free, but for one far atom in each layer, whose two coordinates along the layer were fixed to keep the layers in register. Forms were relaxed from many starts and joined by climbing-image elastic bands, in r²SCAN at 420 eV, in 72 sites with one mean-value k-point. The search then went on from its low forms and hops in 192 sites with one mean-value k-point. In all it took 98 relaxations and 74 bands in r²SCAN. r²SCAN's barrier is from single points on the deciding structures, at 520 eV with 2×2×2 k-points. HSE06's adds to each of those the change from r²SCAN to HSE06 in the 72-site cell, where both relaxed the forms and the bands. HSE06 had no search of its own. The number of unpaired electrons was held, and a path on which it changes could be lower. There is no zero-point, thermal, spin–orbit or added dispersion term.", "known_errors": "Against measured barriers of interstitials, r²SCAN missed 13 in covalent semiconductors, mostly silicon, by 0.11 eV on average (at worst 0.75 too low); 5 of H, Li and He in TiO₂, SnO₂ and In₂O₃ by 0.42 eV on average (at worst 1.15 too low); and 10 loosely measured ones, most in nitrides, by 0.43 eV on average (at worst 1.15 too low). HSE06 did about as well. None was of a halogen or in HfO₂, ZrO₂ or Al₂O₃, and a measured barrier can include trapping or be along a harder direction. The search can miss a lower form or path. A second one, with other random starts and twice the effort, moved 3 of 97 barriers by over 0.1 eV. VASP, on the same structures, came within 0.02 eV of 18 r²SCAN barriers of closed-shell defects in hosts with a gap, on average, and 0.11 at worst.", "migration_barrier_eV": {"r2SCAN": 2.17, "HSE06": 2.16}, "r2SCAN_barrier_is_for_travel": "within the (0 0 1) plane", "directions": {"about": "These are r²SCAN's as relaxed, and those by extent count from form A. Directions and planes are in the conventional cell, and stand for their equivalents, which together may span more dimensions than one path does. All but the lowest had a lighter search, and so are upper bounds.", "r2SCAN_barriers_by_extent_of_travel_eV": {"within the (0 0 1) plane": 2.17, "in all three dimensions": 3.37}}, "path": {"about": "Structures and energies here are r²SCAN's as relaxed, before the final single points, and energies count from form A. A letter stands for all of a form's copies by symmetry, and a hop may be taken either way. Up to five of the lowest forms are listed, with those on the path. Other atoms than those named may lie well off their sites.", "forms": {"A": {"r2SCAN_energy_eV": 0.0, "is": "N 0.8 Å from a site of Se, with a displaced Se atom 1.8 Å from it. Nearest to the guest are 1 Se at 1.83 Å and 3 W at 2.08 to 2.10 Å."}, "B": {"r2SCAN_energy_eV": 0.22, "is": "N between the sites. Nearest to the guest are 3 W at 2.00 Å."}, "C": {"r2SCAN_energy_eV": 1.84, "is": "N 1.0 Å from a site of Se. Nearest to the guest are 1 Se at 1.75 Å and 2 W at 2.04 to 2.09 Å."}, "D": {"r2SCAN_energy_eV": 2.19, "is": "N 0.8 Å from a site of Se, with a displaced Se atom 2.2 Å from it. Nearest to the guest are 3 W at 1.99 to 2.04 Å and 1 Se at 2.23 Å."}, "E": {"r2SCAN_energy_eV": 2.33, "is": "N between the sites. Nearest to the guest are 1 Se at 1.76 Å and 1 W at 2.08 Å."}}, "hops": [{"hop": 1, "between": ["A", "C"], "largest_moves": "N by 1.0 Å and Se by 0.9 Å", "r2SCAN_energies_along_it_eV": [0.0, 0.02, 0.3, 1.24, 1.89]}, {"hop": 2, "between": ["B", "C"], "largest_moves": "N by 1.7 Å", "r2SCAN_energies_along_it_eV": [0.22, 0.42, 1.59, 2.17, 2.04, 1.87], "is_the_highest": true, "its_moments_or_occupations_change_on_the_way": true}], "a_sequence_of_hops_that_repeats": [1, 2, 2, 1], "at_the_highest_saddle": "Nearest to the guest are 1 Se at 1.91 Å and 2 W at 1.93 to 1.98 Å."}, "r2SCAN_as_relaxed_by_sites_in_the_supercell_eV": {"72": 2.11, "192": 2.17, "72, for the larger cell's form and saddle": 2.17}, "structures": {"about": "The cells are the host's measured ones. The atoms are those within 4.5 Å of the guest, in Å from it, as r²SCAN relaxed them. The saddle needn't lie beside the lowest form.", "space_group": "P6_3/mmc (194)", "conventional_cell_ang": [[3.282, 0.0, 0.0], [-1.641, 2.842, 0.0], [0.0, 0.0, 12.96]], "supercell_ang": [[13.128, 0.0, 0.0], [-6.564, 11.369, 0.0], [0.0, 0.0, 25.92]], "lowest_form": ["N 0.00 0.00 0.00", "Se -0.20 -0.12 -1.82", "W 1.56 -0.93 1.01", "W -0.03 1.82 1.01", "W -1.60 -0.92 1.00", "Se -0.03 -0.02 2.77", "Se 3.17 -0.02 -0.73", "Se 1.56 2.76 -0.73", "Se 1.59 -2.78 -0.72", "Se -1.61 2.77 -0.72", "Se -1.64 -2.80 -0.73", "Se -3.25 -0.02 -0.73", "W 3.25 1.88 0.92", "W -0.02 -3.79 0.92", "W -3.30 1.88 0.92", "Se 1.63 2.85 2.60", "Se 3.28 -0.01 2.60", "Se 1.63 -2.88 2.60", "Se -1.68 2.85 2.60", "Se -1.68 -2.87 2.59", "Se -3.32 -0.02 2.59", "Se 0.01 1.92 -4.06", "Se 1.67 -0.96 -4.07"], "highest_saddle": ["N 0.00 0.00 0.00", "Se -0.32 -1.44 -1.21", "W 1.73 -0.13 0.85", "W -1.84 -0.44 0.59", "W 0.02 2.57 0.62", "Se -1.81 1.66 -1.03", "Se 1.77 1.74 -1.01", "Se -0.06 -1.27 2.38", "Se -1.66 1.55 2.24", "W -0.07 -3.16 0.69", "Se 1.62 1.74 2.43", "Se 3.19 -1.18 -0.92", "Se -3.52 -1.27 -1.03", "W 3.30 2.63 0.74", "Se 3.27 -1.25 2.48", "W -3.38 2.58 0.68", "Se -3.38 -1.24 2.39", "Se 1.56 -0.27 -4.12", "Se 1.59 -4.07 -0.96", "Se -1.73 -0.27 -4.13"]}, "warnings_in_any_run_including_those_set_aside": {"cutoff_below_recommended": "The cutoff of 420 eV is below the recommended 500 eV.", "changed_spin": "The magnetic moment of an atom or the cell changed by 0.0 Bohr magnetons between two SCF runs.", "lost_moment": "An atom or the cell lost its initial magnetic moment.", "changed_orbitals": "An atom's p, d or f electrons moved to other orbitals or atoms between two SCF runs.", "neb_electronic_states": "The barrier may be based on energies from two different electronic states.", "barrier_in_doubt": "The path is highest at an end point, so it has no barrier, to the accuracy of force_tolerance.", "neb_end_point": "The last end point has a residual force of 0.116 eV/Å, so the barrier from this end point is underestimated."}, "run_times": ["a first look at one charge, with several r²SCAN relaxations side by side, in our DFT code (73 atoms): 784 s on 16 vCPUs (AMD EPYC).", "a stretch of the search, which is many r²SCAN relaxations and elastic bands, in our DFT code, 6 runs (73 atoms): 384 to 7,352 s each on 16 vCPUs (AMD EPYC).", "r²SCAN single point, in our DFT code, 2 runs (73 atoms): 31 to 34 s each on 16 vCPUs (AMD EPYC).", "a stretch of the search, which is many r²SCAN relaxations and elastic bands, in our DFT code, 4 runs (193 atoms): 2,812 to 9,731 s each on 32 vCPUs (AMD EPYC, Intel Xeon).", "r²SCAN single point, at the higher cutoff and on the finer mesh, in our DFT code, 2 runs (193 atoms): 461 to 700 s each on 32 vCPUs (AMD EPYC).", "relaxations in r²SCAN and then in HSE06, in our DFT code (73 atoms): 600 s on 16 vCPUs (AMD EPYC).", "elastic bands in r²SCAN and then in HSE06, with their ends' relaxations, in our DFT code (73 atoms): 3,231 s on 16 vCPUs (AMD EPYC).", "HSE06 single point, in our DFT code (73 atoms): 291 s on 16 vCPUs (AMD EPYC)."]}